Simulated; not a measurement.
{"step": "Si–Si + HCl → Si–Cl + H–Si", "site": "a vacancy of O", "place": "0.4 Å into the amorphous SiO₂ from interface 1, the Si face, (0001), of 4H-SiC under nitrided SiO₂", "stack": "nitrided SiO₂ on the polar faces of 4H-SiC", "series": ["the reactions of one O vacancy (at O268, a vacancy of O) in a stack of nitrided SiO₂ on the polar faces of 4H-SiC, by the reagent"], "model": "The clean cell has 283 atoms and is 11.1 × 11.1 Å in the plane. It repeats 15 Å of 4H-SiC and 12 Å of amorphous SiO₂, with no vacuum. In the plane the 4H-SiC has r²SCAN's lattice constant (a = 3.078 Å). The film is one small, fully bonded network of about 2.3 g/cm³, which stands in for the glass. It has five N atoms near interface 1, but its band edges and permittivity are taken as the pure oxide's. Interface 1 has six Si–O and five Si–N bonds to the film, with one C adatom on three Si. Interface 2 has three C–Si and three C–O bonds to the film, with eight threefold N atoms in place of C. The cell is one of 48 networks that were annealed by switching bonds under a model of springs, with three H atoms on chosen sorts of site. The learned potential PET-MAD relaxed the lowest, and r²SCAN chose among eight for a low energy, a clean gap, a small field in the channel and a usual density. The cell was aged until 47 anneals and pushes with PET-MAD proposed nothing that r²SCAN put 0.01 eV lower. r²SCAN then relaxed its atoms and its period. A real interface has many local structures, and this is only one.", "method": "Plane-wave PAW DFT in our DFT code, with waves that fade out about a cutoff of 510 eV and end at 561, the one k-point (¼, ¼, ¼) and 0.01 eV of Gaussian smearing. A model of springs sketched routes for this step, with its possible partners and the sides from which they meet. PET-MAD and another learned potential followed those, and proposed 2 routes. The meta-GGA r²SCAN took a single point at each one's top, and relaxed the ends of each, with all atoms free in a fixed lattice. It ran a climbing-image nudged elastic band of five inner images on 2 of them, and the one with about the lowest top is given, with a preference for the named bonds and for low ends. The screened hybrid HSE06 then relaxed that route's ends and band again. The values in the double range-separated hybrid HISS are single points on HSE06's structures. The values in r²SCAN+rVV10 and the GGA RPBE are single points on r²SCAN's structures. The periodic images of each stage's fitted dipole are removed by this study's own model of layered dielectrics. Every functional's start, top and end were solved with a search for lower electronic states. This is one step at one site of one model, and another mechanism can be lower. The energies have no vibrations, tunnelling or temperature.", "known_errors": "Against 10 measured activation energies of H₂'s reaction with dangling bonds and of the H's loss, with zero-point terms, HSE06 was 0.35 eV off on average (16% of their size). That missed our marks, but beat predicting no change between like cases. The others' mean misses were: HISS 0.36 eV (17%), r²SCAN 0.39 eV (18%). At the Si and Ge of a channel, its barriers counted from H₂ in the gas were on average 0.33 eV too low (21%), and its energies to free an H atom 0.48 eV too high (18%). Some of the measured barriers count from H₂ dissolved in the oxide, which could move that first error by 0.1 eV (6%) either way. Those are all in Si, SiGe, SiC or SiO₂, and no other material's, passivant's or step's energy was checked. In 162 cases drawn at random, a wider search from another seed found a top over 0.1 eV lower in r²SCAN for 11, by up to 1.05 eV (65% of its barrier). In 124 cases, VASP's r²SCAN barrier on the same structures differed by 0.01 eV on average (0.9%). A site alone was relaxed once from the clean stack's structure, with no search for lower forms. ", "notes": ["In HSE06 and r²SCAN an atom over 5 Å away moves by over 0.4 Å between the ends, so the energies may include a change in the stack itself."], "conventions": "The reaction energy is the end's less the start's. Each is this route's own local minimum, with the reactants or the products side by side, and their lowest form can lie well under it. Atoms keep their numbers in the clean stack, but for added ones and the site's own H, which follow those, and z runs across the layers. Each near atom is given in one periodic image, so a bond may cross the cell's edge. An IAO charge is an atom's charge in our DFT code's intrinsic atomic orbitals.", "bonds_in_HSE06": {"broken": ["Si175–Si199", "Cl284–H285"], "formed": ["Si175–H285", "Si199–Cl284"]}, "barrier_eV": {"HSE06": 0.86, "HISS": 0.93, "r²SCAN": 0.73, "r²SCAN+rVV10": 0.72, "RPBE": 0.88}, "reverse_barrier_eV": {"HSE06": 1.85, "HISS": 2.1, "r²SCAN": 1.79, "r²SCAN+rVV10": 1.77, "RPBE": 1.6}, "reaction_energy_eV": {"HSE06": -0.99, "HISS": -1.17, "r²SCAN": -1.06, "r²SCAN+rVV10": -1.05, "RPBE": -0.72}, "eV over the neutral site alone and HCl in the gas": {"start": {"HSE06": 0.41, "HISS": 0.36, "r²SCAN": 0.17, "r²SCAN+rVV10": -0.13, "RPBE": 0.85}, "top": {"HSE06": 1.27, "HISS": 1.29, "r²SCAN": 0.9, "r²SCAN+rVV10": 0.59, "RPBE": 1.73}, "end": {"HSE06": -0.58, "HISS": -0.81, "r²SCAN": -0.89, "r²SCAN+rVV10": -1.19, "RPBE": 0.13}}, "agreement_of_the_functionals": {"spread_of_the_barrier": "0.21 eV, or 24% of HSE06's barrier", "all_give_the_reaction_energy_one_sign": true}, "paths": {"HSE06": {"distance_along_it_angstrom": [0.0, 0.91, 1.77, 2.57, 3.73, 4.94, 6.2], "uncorrected_energy_eV": [0.0, 0.12, 0.16, 0.32, 0.86, -0.64, -0.99], "lengths_angstrom": {"Si175–Si199": [2.47, 2.48, 2.51, 2.55, 2.74, 3.09, 3.39], "Si175–H285": [4.41, 3.76, 3.21, 2.71, 1.97, 1.47, 1.45], "Si199–Cl284": [3.82, 3.81, 3.65, 3.32, 2.84, 2.14, 2.08], "Cl284–H285": [1.3, 1.28, 1.28, 1.3, 1.61, 2.17, 2.21]}}, "r²SCAN": {"distance_along_it_angstrom": [0.0, 0.88, 1.95, 3.18, 4.59, 5.86, 7.17], "uncorrected_energy_eV": [0.0, 0.07, 0.13, 0.23, 0.74, -0.71, -1.06], "lengths_angstrom": {"Si175–Si199": [2.48, 2.48, 2.49, 2.55, 2.75, 3.09, 3.4], "Si175–H285": [4.43, 4.56, 3.56, 2.91, 2.01, 1.47, 1.45], "Si199–Cl284": [3.82, 3.86, 3.81, 3.48, 2.92, 2.16, 2.09], "Cl284–H285": [1.3, 1.28, 1.28, 1.3, 1.63, 2.17, 2.23]}}}, "hydrogen's_vibrations_in_r²SCAN": {"moving_atoms_with_all_others_held": ["H285"], "harmonic_modes_per_cm": {"start": [446, 563, 2558], "top": ["716i", 857, 1097], "end": [748, 810, 2416]}, "zero_point_energy_to_add_eV": {"barrier": {"H": -0.1, "D": -0.071}, "reverse_barrier": {"H": -0.125, "D": -0.089}, "reaction_energy": {"H": 0.025, "D": 0.018}}}, "rates": {"about": "Estimates as (kT/h) exp(−barrier/kT), with any zero-point term above, and with no entropy or tunnelling. They are for atoms that already lie as at that end, so the supply of a reactant isn't in them. A barrier under 0.15 eV has none, nor has a path with no top between its ends, or an end that is held or that lies over a dip. The isotope ratio is from the harmonic partition functions of the modes above. An error of 0.1 eV is a factor of 18 at 125 °C, and of 6 at 400 °C.", "forward at 125 °C": {"log10_per_second": {"HSE06": 3.3, "HISS": 2.4, "r²SCAN": 4.9, "r²SCAN+rVV10": 5.1, "RPBE": 3.0}, "spread_in_decades": 2.7, "rate_over_that_with_D_for_every_moving_H": 2.8}, "forward at 400 °C": {"log10_per_second": {"HSE06": 7.5, "HISS": 6.9, "r²SCAN": 8.4, "r²SCAN+rVV10": 8.5, "RPBE": 7.3}, "spread_in_decades": 1.6, "rate_over_that_with_D_for_every_moving_H": 2.0}, "reverse at 125 °C": {"log10_per_second": {"HSE06": -8.9, "HISS": -12.1, "r²SCAN": -8.2, "r²SCAN+rVV10": -7.9, "RPBE": -5.8}, "spread_in_decades": 6.3, "rate_over_that_with_D_for_every_moving_H": 3.1}, "reverse at 400 °C": {"log10_per_second": {"HSE06": 0.2, "HISS": -1.6, "r²SCAN": 0.7, "r²SCAN+rVV10": 0.8, "RPBE": 2.1}, "spread_in_decades": 3.7, "rate_over_that_with_D_for_every_moving_H": 2.0}}, "electrons_in_HSE06": {"gap of 4H-SiC, eV": 3.13, "start": {"iao_charges": {"Cl284": -0.25, "H285": 0.22, "Si199": 1.33, "Si175": 0.7}}, "top": {"iao_charges": {"Cl284": -0.44, "H285": 0.05, "Si199": 1.48, "Si175": 0.82}, "localised orbitals over the valence edge of 4H-SiC": [{"eV": -0.08, "spin": "both", "filling": 1.0, "largest_shares": {"Cl284": 0.3, "H285": 0.15, "Si175": 0.1, "Si199": 0.06}}]}, "end": {"iao_charges": {"Cl284": -0.3, "H285": -0.12, "Si199": 1.56, "Si175": 0.89}}}, "ends_in_HSE06": {"start": [{"atom": "Cl284", "bonds_angstrom": {"H285": 1.296}}, {"atom": "H285", "bonds_angstrom": {"Cl284": 1.296}}, {"atom": "Si199", "bonds_angstrom": {"O266": 1.607, "O251": 1.664, "N188": 1.751, "Si175": 2.469}, "bond_angles_degrees": [93.8, 98.1, 102.1, 110.0, 112.0, 138.9]}, {"atom": "Si175", "bonds_angstrom": {"C159": 1.891, "C157": 1.905, "C160": 1.909, "Si199": 2.469}, "bond_angles_degrees": [92.1, 95.3, 102.7, 108.3, 112.1, 144.8]}], "end": [{"atom": "Cl284", "bonds_angstrom": {"Si199": 2.084}}, {"atom": "H285", "bonds_angstrom": {"Si175": 1.451}}, {"atom": "Si199", "bonds_angstrom": {"O266": 1.594, "O251": 1.631, "N188": 1.721, "Cl284": 2.084}, "bond_angles_degrees": [98.0, 101.6, 106.0, 109.7, 118.1, 123.7]}, {"atom": "Si175", "bonds_angstrom": {"H285": 1.451, "C160": 1.854, "C157": 1.879, "C159": 1.88}, "bond_angles_degrees": [105.1, 105.1, 107.9, 110.5, 113.5, 114.4]}]}, "near_atoms_in_HSE06_angstrom": {"start": {"H285": [1.57, 1.69, 1.71], "Cl284": [1.63, 0.57, 2.36], "Si199": [-0.68, -1.5, 0.13], "Si175": [-0.25, -0.12, -1.87], "O266": [-0.73, -1.34, 1.73], "O251": [0.38, -2.7, -0.34], "C160": [0.27, 1.61, -2.49], "C159": [1.11, -1.24, -2.57], "N188": [-2.32, -1.98, -0.25], "O232": [-0.65, 3.05, -0.36], "N187": [-3.2, 0.71, -0.16], "C157": [-1.96, -0.53, -2.61], "H182": [3.25, 0.84, 0.35], "C181": [3.23, 0.89, -0.73], "Si178": [2.1, 1.97, -2.0], "Si166": [2.84, -0.57, -2.02], "Si180": [0.61, -2.94, -1.97], "Si176": [-0.95, 2.92, -1.97], "O282": [1.78, 3.08, 0.76], "Si220": [-3.55, -0.93, 0.38], "Si170": [-3.2, 0.72, -1.92], "Si169": [-2.38, -2.25, -1.98], "Si210": [0.38, 3.94, 0.5], "Si201": [-0.95, -1.88, 3.24], "O260": [-1.22, -0.58, 4.17], "O256": [2.95, -1.96, 2.76], "O273": [1.48, -3.85, 1.92], "Si145": [0.24, 1.64, -4.44], "Si144": [1.08, -1.26, -4.46], "Si142": [-1.92, -0.53, -4.46], "Si211": [3.13, 3.91, 1.27], "O234": [3.65, 3.31, 2.7]}, "top, those over 0.1 Å from the start": {"H285": [0.0, 0.0, 0.0], "Cl284": [0.72, 0.54, 1.33], "Si199": [-0.73, -1.65, 0.24], "O266": [-0.9, -1.75, 1.81], "Si201": [-1.03, -2.04, 3.37], "O256": [2.81, -1.76, 2.89], "O273": [1.57, -3.77, 1.91]}, "end, those over 0.1 Å from the start": {"H285": [-0.34, 0.15, -0.64], "Cl284": [0.25, -0.31, 1.45], "Si199": [-0.73, -1.94, 0.6], "Si175": [-0.24, 0.06, -2.08], "O266": [-1.19, -2.65, 1.95], "C160": [0.29, 1.75, -2.64], "N188": [-2.22, -1.83, -0.25], "C157": [-1.96, -0.44, -2.66], "H182": [3.18, 0.95, 0.34], "Si169": [-2.32, -2.14, -1.98], "Si201": [-1.12, -2.32, 3.53], "O260": [-1.28, -0.81, 4.11], "O256": [2.8, -1.79, 2.94], "O273": [1.57, -3.78, 1.94], "Si145": [0.25, 1.74, -4.52]}}, "other_routes_in_r²SCAN": ["Its top lies 0.00 eV over the given one's, and in it Si175–H285 also forms and Si199–Cl284 also forms."], "run_times": ["r²SCAN relaxation in our DFT code (283 atoms): 42 s on 16 vCPUs (AMD EPYC).", "r²SCAN single point with a search for lower states in our DFT code, 5 runs (282 to 284 atoms): 96 to 271 s each on 16 vCPUs (AMD EPYC, Intel Xeon, Intel Xeon 6975P-C).", "sketches of the reaction's routes from a model of springs: 3 s on 2 vCPUs (Intel Xeon).", "searches for saddles and their ends with a learned potential, and not DFT (284 atoms): 25 s on one shared H100.", "r²SCAN single point in our DFT code, 2 runs (284 atoms): 67 to 79 s each on 16 vCPUs (Intel Xeon, Intel Xeon 6975P-C).", "r²SCAN relaxation of a reaction's end in our DFT code, 5 runs (282 to 284 atoms): 68 to 454 s each on 16 vCPUs (AMD EPYC, Intel Xeon).", "search of the reaction's routes with the learned potential PET-MAD (284 atoms): 962 s on 16 vCPUs (AMD EPYC).", "r²SCAN elastic band in our DFT code, 2 runs (284 atoms): 656 to 842 s each on 16 vCPUs (AMD EPYC).", "HSE06 relaxation in our DFT code (283 atoms): 272 s on 16 vCPUs (AMD EPYC).", "HSE06 single point with a search for lower states in our DFT code, 5 runs (282 to 284 atoms): 31 to 34 s each on one H100.", "HSE06 relaxation of a reaction's end in our DFT code, 2 runs (284 atoms): 362 to 450 s each on 16 vCPUs (Intel Xeon, Intel Xeon Platinum 8259CL).", "HSE06 elastic band in our DFT code (284 atoms): 103 s on one H100.", "HSE06 relaxation of a reaction's end in our DFT code (282 atoms): 14 s on one H100.", "HISS single point with a search for lower states in our DFT code, 4 runs (282 to 284 atoms): 46 to 48 s each on one H100.", "HISS single point with a search for lower states in our DFT code (283 atoms): 56 s on one H200.", "RPBE single point with a search for lower states in our DFT code, 5 runs (282 to 284 atoms): 80 to 167 s each on 16 vCPUs (AMD EPYC, Intel Xeon, Intel Xeon 6975P-C).", "r²SCAN+rVV10 single point with a search for lower states in our DFT code, 5 runs (282 to 284 atoms): 100 to 206 s each on 16 vCPUs (AMD EPYC, Intel Xeon, Intel Xeon Platinum 8488C).", "r²SCAN displacements of hydrogen in our DFT code, 3 runs (284 atoms): 165 to 653 s each on 16 vCPUs (AMD EPYC, Intel Xeon)."]}